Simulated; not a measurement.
{"formula": "AlV4S8", "space_group": "F-43m", "property": "relaxed structure and formation energy", "method": {"name": "r²SCAN", "program": "dft", "known_error": "On magnetic metals in our tests, it missed measured formation enthalpies by 0.08 eV per atom and volumes by 2% on average. Its competing phases and elements may have used one too. Put on one zero, their energies agreed within 0.13 meV per atom in nine of ten, but about one magnetic run in fifty ended in another state."}, "notes": ["A learned potential took the relaxation's first steps, and DFT finished it. No distortion of lower symmetry was looked for, except any that an order of spins or orbitals brings, so the crystal may be unstable against one.", "The hull is built from a list of measured and predicted phases of these elements, in the same method. Most of those were relaxed by a learned potential and then loosely by DFT, which in a few left the potential's cell as it was.", "In our tests the cohesive energies of 22 transition metals missed by 0.4 eV per atom on average, and a compound carries its elements' errors in proportion.", "The states at the Fermi level are averaged over about 0.1 eV.", "A label such as S1 counts that element's sites, in the structure's order.", "The formation energy is relative to fcc Al, bcc V and orthorhombic S₈.", "Our list of phases has no other structure of this formula, so none was compared.", "Without a U, r²SCAN can turn an insulating sulfide or selenide with moments into a metal, as r²SCAN did GaV₄S₈ in our tests, though most such metals had no gap in HSE06 either.", "r²SCAN can give a metal moments that are too large, or that the real one lacks, and can choose the wrong order."], "caution": "Some of these results are doubtful; see the notes after them.", "structure": {"cell": {"a": 9.701}, "sites": [["Al", "4a", 0, 0, 0], ["V", "16e", 0.3939, 0.3939, 0.3939], ["S", "16e", 0.1346, 0.1346, 0.1346], ["S", "16e", 0.6284, 0.6284, 0.6284]], "relaxed_in": "r²SCAN", "before_relaxation": {"source": "a calculated one from the Materials Project", "space_group": "F-43m", "cell": {"a": 9.713}, "sites": [["Al", "4a", 0, 0, 0], ["V", "16e", 0.3944, 0.3944, 0.3944], ["S", "16e", 0.1354, 0.1354, 0.1354], ["S", "16e", 0.6293, 0.6293, 0.6293]]}}, "values": {"formation_energy_eV_per_atom": -1.207, "energy_above_hull_meV_per_atom": 0, "cohesive_energy_eV_per_atom": 4.74, "band_gap_eV": 0.0, "states_at_fermi_level_per_eV_per_atom": 0.22, "unenhanced_sommerfeld_coefficient_mJ_per_K2_per_mol_of_atoms": 0.53, "density_g_per_cm3": 3.54, "volume_Å3_per_atom": 17.56, "magnetic_order": "ferromagnetic", "kind_of_order_is_decided_in_this_method": true, "net_moment_μB_per_formula_unit": 5.0, "dimensions_of_bonding": 3, "is_polar": false, "nearest_neighbours_Å": {"Al–S": 2.26, "V–S": 2.3}, "neighbours": {"Al": "4 S at 2.26 Å [AlS₄ tetrahedron]", "V": "6 S (3 at 2.30 and 3 at 2.55 Å) and 3 V at 2.91 Å [VS₆ octahedron, uneven bonds, angles 77 to 100°]", "S1": "1 Al at 2.26 Å and 3 V at 2.55 Å", "S2": "3 V at 2.30 Å"}, "lowest_mixture_of_other_formulas": [{"formula": "V5S8", "space_group": "C2/m", "share_of_atoms": 0.792, "formation_energy_eV_per_atom": -1.2, "structure_is_from": "the Materials Project"}, {"formula": "Al2S3", "space_group": "I4_1/amd", "share_of_atoms": 0.192, "formation_energy_eV_per_atom": -1.244, "structure_is_from": "the Materials Project"}, {"formula": "VS4", "space_group": "C2/c", "share_of_atoms": 0.016, "formation_energy_eV_per_atom": -0.657, "structure_is_from": "the Materials Project"}], "energy_above_that_mixture_meV_per_atom": -7}, "notes_on_the_results": {"notes": ["Through its 4 S, Al shares corners with 12 V. Through its 6 S, V shares edges with 6 V, and corners with 3 Al.", "The relaxed crystal is itself among the listed phases, one from the Materials Project, and the Materials Project or the COD lists a sample in its space group.", "The V ions lie on a symmetry axis and, by a rough count from the net moment, may have their d level partly filled, and no run started from a Jahn–Teller distortion that alternates from ion to ion. So r²SCAN could have missed a gap that needs such a distortion, or an order of the orbitals or charges."]}, "run_times": {"relaxation_and_ground_state": ["r²SCAN single point, 5 runs (13 atoms): from 10 s (4×4×4 k-mesh, spin-polarised) to 26 s (432 k-points, spin-polarised) on 4 vCPUs (AMD EPYC), summing to 84 s.", "r²SCAN single point, 4 runs (26 atoms, spin-polarised): from 12 s (108 k-points, light settings) to 23 s (216 k-points) on 16 vCPUs (AMD EPYC), summing to 62 s.", "r²SCAN relaxation, 3 runs (spin-polarised): from 8 s (13 atoms, 6×6×6 k-mesh, 6 steps) to 71 s (26 atoms, 96 k-points, 10 steps) on 16 vCPUs (AMD EPYC), summing to 93 s.", "r²SCAN single point (13 atoms, 6×6×6 k-mesh, spin-polarised, light settings): 24 s on 16 vCPUs (AMD EPYC).", "r²SCAN single point with band energies, 2 runs (13 atoms, 432 k-points, spin-polarised): 10 s (bands at 27 k-points) and 14 s (bands at 45 k-points) on 16 vCPUs (AMD EPYC).", "Together these used 60 vCPU-minutes."]}}